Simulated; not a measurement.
{"material": "amorphous Zr₀.₉Er₀.₁O₁.₆₇N₀.₁₉ on GaN", "family": "amorphous insulators on GaN and silicon carbide", "design": {"channel": "GaN", "host": "Zr", "guest": "Er", "share": 0.1, "nitrogen": 0.1}, "what": "one cell of amorphous Zr₀.₉Er₀.₁O₁.₆₇N₀.₁₉", "formula": "Er4Zr31N6O59", "method": "Quenched from the melt with the learned potential PET-MAD, which also gave the vibrations, and relaxed with its cell in r²SCAN (our DFT code). The gap with vibrations is from one snapshot, so its difference from the gap at rest is noisy. A gap is at Γ. It passes over one filled level for every 20 anions, and up to as many empty ones that are spread over fewer than ten atoms. The optical permittivity is from r²SCAN in VASP.", "check_against_measurements": {"summary": "Barriers for holes were compared with 18 photoemission values from three groups, mostly of simple oxides on GaN. A change of insulator within one group's values was 0.63 eV off, against 1.03 eV for predicting no change, but among the metal oxides alone it was hardly better than predicting no change. Barriers for electrons failed the same check (1.6 eV off, no better than no change), and oxynitrides, the interface's own dipole and the other properties are unchecked.", "properties": {"barrier for holes": {"bar": "missed, with an error in a change of 0.63 eV, where 0.5 was allowed and predicting no change gives 1.03", "least_change_taken_as_resolved": "0.65 eV"}}, "failed": {"barrier for electrons": "an error in a change of 1.63 eV, against a bar of 0.50 and 1.60 for predicting no change"}}, "known_limit": "Against 12 measured cases on GaN and SiC, ten of this method's conduction edges were within about 0.8 eV, as often high as low. MgO's was about 3 eV too low, and that of an oxide of Al and Ti 1.5 eV too high. So a change in the barrier for electrons between insulators was no better than predicting none. Where our DFT code holds a lanthanide's 4f shell in the core, it uses pslibrary's PAW files with an added f projector. That projector was set by agreement with VASP, so a repeat in VASP isn't wholly independent.", "caveats": ["The learned potential treated Er as Y. DFT has Er with its 4f shell in the core, so the edges leave out any 4f levels.", "By our own rule, a cell is partly crystallised if its cations' strongest Bragg peak is over half a perfect crystal's. Glassy ones have 0.15 to 0.4 of it, and some lie between.", "The hybrid's gaps of these glasses can miss those of real films by about 2 eV either way. Silica's is 9.9 eV against a measured 8.9 (Afanas'ev and Stesmans, 2000), and MgO's barriers on GaN are 2.3 eV for holes and 0.1 for electrons, against a measured 1.2 and 2.8 (Supardan and colleagues, 2019)."], "quench_ps": 13.8, "partly_crystallised": true, "density_g_cm3": 6.076, "optical_permittivity_zz": 5.128, "gap_ev": {"r2scan": 3.531, "hse06": 4.458, "dielectric_dependent_pbe0": 4.749, "dielectric_dependent_pbe0_with_vibrations": 4.558}, "cations": {"Er": {"anions_around": 7.5, "median_bond_angstrom": 2.368}, "Zr": {"anions_around": 6.806, "median_bond_angstrom": 2.153}}, "largest_force_left_ev_angstrom": 0.038, "structure_from_learned_potential": {"lattice_angstrom": [[10.769, 0.0, 0.0], [0.0, 10.769, 0.0], [0.0, 0.0, 10.769]], "sites_fractional": [["Zr", 0.303, 0.2855, 0.6056], ["O", 0.3888, 0.5825, 0.7889], ["O", 0.9595, 0.2076, 0.8804], ["Er", 0.7927, 0.0365, 0.3515], ["Zr", 0.7352, 0.9211, 0.633], ["O", 0.8648, 0.9646, 0.9863], ["Zr", 0.0366, 0.8508, 0.599], ["Zr", 0.1692, 0.1177, 0.8298], ["O", 0.0914, 0.948, 0.299], ["O", 0.0354, 0.7191, 0.4571], ["Zr", 0.2425, 0.4214, 0.3334], ["N", 0.3915, 0.4022, 0.4617], ["O", 0.684, 0.416, 0.5004], ["Zr", 0.1114, 0.1382, 0.3161], ["O", 0.6862, 0.3981, 0.2166], ["O", 0.7245, 0.0756, 0.1676], ["O", 0.3933, 0.3402, 0.2283], ["Zr", 0.6316, 0.2277, 0.1523], ["O", 0.5547, 0.9275, 0.7162], ["O", 0.496, 0.5886, 0.2388], ["Zr", 0.4201, 0.1549, 0.3659], ["Zr", 0.7804, 0.1144, 0.8965], ["O", 0.7049, 0.0826, 0.5334], ["O", 0.333, 0.2219, 0.7932], ["O", 0.4842, 0.3906, 0.6749], ["O", 0.9343, 0.1946, 0.4097], ["N", 0.1895, 0.6569, 0.9606], ["O", 0.2539, 0.6135, 0.4513], ["Zr", 0.4874, 0.4058, 0.8643], ["O", 0.1436, 0.2992, 0.2069], ["Zr", 0.9993, 0.9254, 0.1232], ["O", 0.1476, 0.7361, 0.7124], ["Er", 0.7471, 0.5183, 0.0648], ["O", 0.1025, 0.2496, 0.6902], ["Er", 0.3738, 0.62, 0.0796], ["Zr", 0.1972, 0.5148, 0.8406], ["Zr", 0.9447, 0.1329, 0.6126], ["Zr", 0.226, 0.8189, 0.8625], ["O", 0.0568, 0.4306, 0.9507], ["Zr", 0.1797, 0.7739, 0.3362], ["O", 0.2323, 0.468, 0.6486], ["O", 0.3105, 0.9782, 0.754], ["Zr", 0.3959, 0.9521, 0.1312], ["Zr", 0.9941, 0.2802, 0.0665], ["Zr", 0.7119, 0.8853, 0.07], ["Zr", 0.9275, 0.3757, 0.7858], ["O", 0.0755, 0.0109, 0.696], ["O", 0.4462, 0.1435, 0.5813], ["O", 0.6162, 0.205, 0.7809], ["O", 0.2684, 0.0858, 0.2097], ["O", 0.2172, 0.8787, 0.5024], ["O", 0.3218, 0.4223, 0.9635], ["O", 0.4348, 0.9703, 0.401], ["N", 0.8305, 0.0384, 0.7377], ["O", 0.1261, 0.9403, 0.955], ["O", 0.5091, 0.2732, 0.9992], ["O", 0.0571, 0.7495, 0.1854], ["Zr", 0.5248, 0.7307, 0.806], ["Zr", 0.5527, 0.4388, 0.3558], ["O", 0.9178, 0.9694, 0.5096], ["O", 0.7519, 0.594, 0.3445], ["Zr", 0.3837, 0.929, 0.5733], ["O", 0.9072, 0.6597, 0.9887], ["N", 0.5956, 0.2323, 0.3688], ["O", 0.4781, 0.1188, 0.1789], ["O", 0.5468, 0.6113, 0.4687], ["O", 0.9826, 0.1154, 0.1615], ["O", 0.7882, 0.2764, 0.0242], ["O", 0.3129, 0.7987, 0.2009], ["O", 0.7926, 0.481, 0.8531], ["O", 0.2128, 0.5558, 0.2016], ["O", 0.614, 0.0215, 0.9538], ["O", 0.8422, 0.8819, 0.2152], ["O", 0.1617, 0.2092, 0.9912], ["O", 0.9355, 0.4485, 0.1649], ["O", 0.5589, 0.8787, 0.191], ["O", 0.0721, 0.4356, 0.4188], ["O", 0.6921, 0.7835, 0.8909], ["Zr", 0.6282, 0.2512, 0.58], ["Zr", 0.3272, 0.2362, 0.0812], ["O", 0.4077, 0.8036, 0.9496], ["O", 0.358, 0.0627, 0.9766], ["O", 0.6941, 0.8151, 0.4595], ["N", 0.2357, 0.2098, 0.4419], ["Zr", 0.8245, 0.6701, 0.8188], ["O", 0.023, 0.5313, 0.743], ["Zr", 0.6162, 0.723, 0.2979], ["Zr", 0.4804, 0.079, 0.8268], ["Zr", 0.0542, 0.5899, 0.0894], ["Er", 0.8674, 0.4069, 0.3724], ["N", 0.8647, 0.7631, 0.6593], ["O", 0.8924, 0.5205, 0.5447], ["O", 0.6524, 0.6314, 0.707], ["O", 0.6968, 0.7027, 0.1294], ["Zr", 0.3984, 0.5641, 0.5822], ["O", 0.4222, 0.7552, 0.6356], ["O", 0.8312, 0.2833, 0.6544], ["Zr", 0.0785, 0.5625, 0.5551], ["Zr", 0.7412, 0.6314, 0.5331], ["O", 0.5569, 0.5518, 0.9568]]}, "structure_after_r2scan": {"lattice_angstrom": [[10.721, 0.101, -0.061], [0.101, 10.698, 0.059], [-0.061, 0.059, 10.785]], "sites_fractional": [["Zr", 0.3025, 0.2855, 0.6039], ["O", 0.3898, 0.5794, 0.7883], ["O", 0.9559, 0.2112, 0.8787], ["Er", 0.7884, 0.0329, 0.3538], ["Zr", 0.7328, 0.9167, 0.6358], ["O", 0.8635, 0.9671, 0.9884], ["Zr", 0.0396, 0.85, 0.5985], ["Zr", 0.1649, 0.1211, 0.8288], ["O", 0.0919, 0.9491, 0.2996], ["O", 0.0343, 0.7188, 0.457], ["Zr", 0.2408, 0.4215, 0.3318], ["N", 0.3921, 0.4001, 0.4617], ["O", 0.6849, 0.4151, 0.4959], ["Zr", 0.1092, 0.1398, 0.3144], ["O", 0.6909, 0.4, 0.2191], ["O", 0.724, 0.0745, 0.1702], ["O", 0.3945, 0.3424, 0.2285], ["Zr", 0.6319, 0.2282, 0.1552], ["O", 0.5518, 0.9266, 0.7172], ["O", 0.4989, 0.5892, 0.236], ["Zr", 0.4202, 0.1534, 0.366], ["Zr", 0.7771, 0.1183, 0.8936], ["O", 0.7111, 0.0836, 0.5357], ["O", 0.3298, 0.2249, 0.7928], ["O", 0.4859, 0.3912, 0.6728], ["O", 0.929, 0.1936, 0.4071], ["N", 0.1906, 0.6604, 0.9636], ["O", 0.2543, 0.6115, 0.4502], ["Zr", 0.4874, 0.4037, 0.8639], ["O", 0.1446, 0.3015, 0.204], ["Zr", 0.9987, 0.9272, 0.1243], ["O", 0.1515, 0.7376, 0.7174], ["Er", 0.7482, 0.5163, 0.0623], ["O", 0.0929, 0.2562, 0.6885], ["Er", 0.3747, 0.6191, 0.0798], ["Zr", 0.1966, 0.5216, 0.8405], ["Zr", 0.9348, 0.1292, 0.6092], ["Zr", 0.2271, 0.8229, 0.8663], ["O", 0.0599, 0.4342, 0.9497], ["Zr", 0.181, 0.7724, 0.3356], ["O", 0.2323, 0.4687, 0.6478], ["O", 0.3084, 0.9807, 0.755], ["Zr", 0.396, 0.9521, 0.1334], ["Zr", 0.9914, 0.2837, 0.0626], ["Zr", 0.714, 0.8831, 0.0685], ["Zr", 0.9324, 0.3763, 0.7727], ["O", 0.0734, 0.0135, 0.6929], ["O", 0.4459, 0.1425, 0.5823], ["O", 0.6114, 0.2085, 0.7841], ["O", 0.2693, 0.0873, 0.2123], ["O", 0.2176, 0.876, 0.5031], ["O", 0.3235, 0.425, 0.9665], ["O", 0.4358, 0.9676, 0.4034], ["N", 0.8287, 0.0327, 0.7406], ["O", 0.1243, 0.9449, 0.9561], ["O", 0.5088, 0.271, 0.0012], ["O", 0.0585, 0.7493, 0.1863], ["Zr", 0.5267, 0.7257, 0.809], ["Zr", 0.55, 0.4374, 0.3529], ["O", 0.9157, 0.9656, 0.5087], ["O", 0.7618, 0.5971, 0.3483], ["Zr", 0.3833, 0.9287, 0.5756], ["O", 0.9065, 0.6625, 0.9916], ["N", 0.5962, 0.2297, 0.3689], ["O", 0.4781, 0.1185, 0.1804], ["O", 0.5477, 0.6118, 0.466], ["O", 0.9841, 0.1189, 0.1588], ["O", 0.7853, 0.2764, 0.0277], ["O", 0.3144, 0.7981, 0.2024], ["O", 0.8, 0.478, 0.8555], ["O", 0.2175, 0.5576, 0.2003], ["O", 0.6149, 0.0199, 0.9522], ["O", 0.8433, 0.8807, 0.2173], ["O", 0.161, 0.2103, 0.9896], ["O", 0.9334, 0.4497, 0.1622], ["O", 0.5616, 0.879, 0.1907], ["O", 0.0681, 0.4396, 0.412], ["O", 0.6948, 0.7817, 0.8886], ["Zr", 0.6285, 0.2531, 0.5797], ["Zr", 0.3261, 0.2381, 0.0818], ["O", 0.4094, 0.7992, 0.9517], ["O", 0.3578, 0.0623, 0.9774], ["O", 0.692, 0.8169, 0.4604], ["N", 0.234, 0.2117, 0.4407], ["Zr", 0.83, 0.6663, 0.8187], ["O", 0.0223, 0.5393, 0.7432], ["Zr", 0.6193, 0.7227, 0.2974], ["Zr", 0.4785, 0.0788, 0.8276], ["Zr", 0.0547, 0.5896, 0.0896], ["Er", 0.8647, 0.4086, 0.369], ["N", 0.8664, 0.7592, 0.6563], ["O", 0.8925, 0.5071, 0.5523], ["O", 0.6553, 0.6304, 0.7067], ["O", 0.6986, 0.6989, 0.1293], ["Zr", 0.4008, 0.5636, 0.5818], ["O", 0.4227, 0.7533, 0.6379], ["O", 0.8209, 0.2792, 0.6573], ["Zr", 0.077, 0.5605, 0.5527], ["Zr", 0.744, 0.6293, 0.5344], ["O", 0.5591, 0.5499, 0.9558]]}, "run_times": ["r²SCAN and HSE06 on the channel's crystal in our DFT code (4 atoms): 11 s on 16 vCPUs (Intel Xeon).", "melt, quench and vibrations of the glass with PET-MAD, 6 runs (100 atoms): 1,784 to 2,529 s each on 4 vCPUs (AMD EPYC).", "r²SCAN relaxation of the glass in our DFT code, 6 runs (100 atoms): 247 to 504 s each on 16 vCPUs (AMD EPYC, Intel Xeon).", "levels of the glass in our DFT code, once with HSE06 and twice with dielectric-dependent PBE0, 6 runs (100 atoms): 262 to 524 s each on 16 vCPUs (AMD EPYC, Intel Xeon).", "melt and quench of the insulator on the channel with PET-MAD, 10 runs (285 atoms): 792 to 3,002 s each on 16 vCPUs (AMD EPYC, Intel Xeon).", "r²SCAN relaxation of the stack in our DFT code, 10 runs (375 atoms): 328 to 836 s each on 16 vCPUs (AMD EPYC, Intel Xeon)."]}